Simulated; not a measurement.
{"formula": "Rb2Tb2NpS6", "space_group": "C2/m", "property": "relaxed structure and formation energy", "method": {"name": "r²SCAN+rVV10", "program": "our DFT code", "known_error": "On compounds of Pa to Cm in our tests, with or without rVV10, it missed over 50 measured formation enthalpies by 0.07 to 0.08 eV per atom and 147 volumes by 2.2% on average."}, "notes": ["A learned potential took the relaxation's first steps, and DFT finished it. No distortion of lower symmetry was looked for, except any that an order of spins or orbitals brings, so the crystal may be unstable against one.", "The values with spin–orbit coupling rest on a further run, with no atom moved and the spins started along c. All the others leave it out. With Pa to Cm we haven't tested the coupling's effect on the formation energy against measurement, and it can differ much between functionals and between programs.", "The hull is built from a list of measured and predicted phases of these elements, in the same method. Most of those were relaxed by a learned potential and then loosely by DFT, which in a few left the potential's cell as it was.", "A label such as S1 counts that element's sites, in the structure's order.", "The formation energy is relative to bcc Rb, hcp Tb (taken without spin, though weak 5d moments would lower that metal by about 20 meV per atom in r²SCAN with 4f frozen), α-Np and orthorhombic S₈.", "Our list of phases has no other structure of this formula, so none was compared.", "Tb is calculated as trivalent, with its 4f electrons held in the core, so their moment and levels are left out. Its PAW file is pslibrary's, regenerated with an added f projector that was set by agreement with VASP.", "Holding 4f in the core leaves false steps in formation energy from one lanthanide to the next. The energy above the hull mostly cancels these steps. A frozen 4f shell overstates the lanthanides' contraction. In our r²SCAN tests against measured cells, insulators' volumes were typically 2% too large with Pr or Nd and 1 to 2% too small with Dy to Tm, against 0.5% too large with Y, La or Lu.", "A partly filled 5f shell has several states in r²SCAN, and a calculation can end in one that is up to 0.1 eV per atom above the lowest, with another gap and another ranking of the magnetic orders.", "The moments on neptunium are the spins alone, without the orbital moment, which opposes the spin and is usually as large or larger. The real moments on neptunium, and their order, may be quite different, or they may vanish.", "Neptunium has no stable isotope, so this crystal is radioactive.", "In our tests on compounds of Th, Pa and U, spin–orbit coupling's change in the formation energy was up to 0.08 eV per atom more positive in VASP than in our DFT code.", "With spin–orbit coupling a gap in r²SCAN+rVV10 is usually too narrow, so it needn't be nearer the real one than the gap without.", "Its values with spin–orbit coupling are our DFT code's without it, plus the changes that VASP finds in r²SCAN, since our DFT code can't add it with our PAW files that hold 4f electrons in the core.", "r²SCAN+rVV10 can choose the wrong magnetic order, or give one to a crystal that really has none."], "caution": "Some of these results are doubtful; see the notes after them.", "structure": {"cell": {"a": 6.957, "b": 12.032, "c": 8.091, "beta": 106.9}, "sites": [["Rb", "4g", 0, 0.1689, 0], ["Tb", "4h", 0, 0.3338, 0.5], ["Np", "2c", 0, 0, 0.5], ["S", "4i", 0.2624, 0, 0.3108], ["S", "8j", 0.2272, 0.1644, 0.6892]], "relaxed_in": "r²SCAN+rVV10", "before_relaxation": {"source": "a calculated one from the Alexandria database", "space_group": "C2/m", "cell": {"a": 7.013, "b": 12.118, "c": 8.213, "beta": 106.86}, "sites": [["Rb", "4g", 0, 0.1691, 0], ["Tb", "4h", 0, 0.3337, 0.5], ["Np", "2c", 0, 0, 0.5], ["S", "4i", 0.2614, 0, 0.3142], ["S", "8j", 0.2256, 0.1642, 0.686]]}}, "values": {"formation_energy_eV_per_atom": -2.087, "energy_above_hull_meV_per_atom": 5, "band_gap_eV": 1.5, "gap_is_direct": true, "least_direct_gap_eV": 1.5, "density_g_per_cm3": 4.71, "volume_Å3_per_atom": 29.45, "magnetic_order_without_4f_moments": "antiferromagnetic", "kind_of_order_is_decided_in_this_method": false, "net_moment_without_4f_moments_μB_per_formula_unit": 0.0, "formation_energy_with_spin_orbit_eV_per_atom": -2.069, "band_gap_with_spin_orbit_eV": 1.3, "dimensions_of_bonding": 3, "is_polar": false, "nearest_neighbours_Å": {"Np–S": 2.7, "Tb–S": 2.75, "Rb–S": 3.33}, "neighbours": {"Rb": "6 S (2 at 3.33 and 4 at 3.34 Å)", "Tb": "6 S (2 at 2.75 and 4 at 2.76 Å) [TbS₆ octahedron, angles 85 to 95°]", "Np": "6 S (2 at 2.70 and 4 at 2.71 Å) [NpS₆ octahedron, angles 86 to 94°]", "S1": "1 Np at 2.70 Å, 2 Tb at 2.76 Å and 2 Rb at 3.33 Å", "S2": "1 Np at 2.71 Å, 2 Tb at 2.75 and 2.76 Å and 2 Rb at 3.34 Å"}, "shortest_distances_of_other_pairs_Å": {"Rb–Rb": 3.99, "Tb–Tb": 4.0}, "lowest_mixture_of_other_formulas": [{"formula": "RbTbS2", "space_group": "R-3m", "share_of_atoms": 0.671, "formation_energy_eV_per_atom": -2.179, "structure_is_from": "the Materials Project"}, {"formula": "Np3S5", "space_group": "Pnma", "share_of_atoms": 0.168, "formation_energy_eV_per_atom": -2.07, "structure_is_from": "the Materials Project"}, {"formula": "RbNp2S6", "space_group": "Immm", "share_of_atoms": 0.126, "formation_energy_eV_per_atom": -1.56, "structure_is_from": "OQMD"}, {"formula": "Tb2S3", "space_group": "Pnma", "share_of_atoms": 0.035, "formation_energy_eV_per_atom": -2.447, "structure_is_from": "the Materials Project"}], "energy_above_that_mixture_meV_per_atom": 5}, "notes_on_the_results": {"notes": ["Through its 6 S, Tb shares edges with 3 Tb and 3 Np. Through its 6 S, Np shares edges with 6 Tb. That count leaves out Rb.", "The relaxed crystal is itself among the listed phases, one from Alexandria.", "Its gap is called direct or indirect in the zone of the magnetic cell, which is twice as large as the crystal's primitive cell and folds its bands. r²SCAN puts the filled 5f levels of neptunium too high and the empty ones too low, so the real gap may be much wider than r²SCAN's.", "In VASP's r²SCAN, the gap with spin–orbit coupling is 1.31 eV, against 1.51 eV without it. Its band edges weren't searched for again with spin–orbit coupling, so its gap with that may be too wide.", "Its orders lie further apart than couplings of spins could put them, mostly by their fillings of the 5f orbitals, so the order is in doubt."]}, "run_times": {"relaxation_and_ground_state": ["The learned potential PET-OMat, first guess at the structure, which DFT may not use (11 atoms): 7 s on 4 vCPUs (AMD EPYC).", "Our DFT code, r²SCAN+rVV10 single point, 8 runs (11 atoms): from 29 s (3×3×3 k-mesh, light settings) to 1.8 min (30 k-points, spin-polarised) on 4 vCPUs (Intel Xeon), summing to 10 min.", "Our DFT code, r²SCAN+rVV10 single point, 8 runs (spin-polarised): from 14 s (22 atoms, 12 k-points, light settings) to 15 min (44 atoms, 12 k-points, light settings) on 16 vCPUs, summing to 24 min.", "Our DFT code, r²SCAN+rVV10 single point (44 atoms, 36 k-points, spin-polarised): 18 min on 32 vCPUs (Intel Xeon).", "Our DFT code, r²SCAN+rVV10 relaxation, 3 runs (spin-polarised): from 86 s (11 atoms, 30 k-points, 6 steps) to 21 min (44 atoms, 12 k-points, 4 steps) on 16 vCPUs (Intel Xeon), summing to 37 min.", "Our DFT code, r²SCAN+rVV10 single point with band energies, 2 runs (22 atoms, 64 k-points, spin-polarised): 6.6 min (bands at 34 k-points) and 7.6 min (bands at 100 k-points) on 16 vCPUs (Intel Xeon)."]}}